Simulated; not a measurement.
{"formula": "YNiGe3", "space_group": "Cmmm", "property": "the elastic constants, and the bulk, shear and Young's moduli, in a hybrid", "method": {"name": "small strains in a hybrid, starting from the crystal as relaxed in r²SCANh", "program": "dft", "run_in": "r²SCANh", "as_run": ["The DFT code strained the relaxed crystal in r²SCANh. Its stresses are corrected for a coarse k-mesh by runs of r²SCAN. r²SCAN has next to no gap there, so a second coarse mesh checks that correction. With unscreened exchange a metal's shear constants may be further off."], "in_general": "The crystal is strained slightly along each independent direction, in the hybrid that relaxed it and its own magnetic order. Each cell's atoms are relaxed on a coarse k-mesh, and r²SCAN's change of stress on a fine one corrects for that, except in a magnetic or correlated insulator, or where a strain nearly closes r²SCAN's gap. The moduli are Hill's means at 0 K. The DFT code relaxes the crystal and each strained cell's atoms, and gives the stresses. Our own scripts combine them and fit the constants.", "caveats": ["Those differ slightly, which adds to the error of any difference between the runs, and can by itself fail a check."]}, "caution": "Some of these results are doubtful; see the notes after them.", "structure": {"cell": {"a": 4.052, "b": 21.446, "c": 4.079}, "sites": [["Y", "4i", 0, 0.1681, 0], ["Ni", "4j", 0, 0.39, 0.5], ["Ge", "4i", 0, 0.4428, 0], ["Ge", "4j", 0, 0.0571, 0.5], ["Ge", "4j", 0, 0.2838, 0.5]], "relaxed_in": "r²SCANh", "starting_structure": "a calculated one from the Materials Project"}, "values": {"bulk_modulus_in_GPa": 110, "shear_modulus_in_GPa": 72, "Young's_modulus_in_GPa": 178}, "notes_on_the_results": {"notes": ["The DFT code strained the relaxed crystal in r²SCANh. Its stresses are corrected for a coarse k-mesh by runs of r²SCAN. r²SCAN has next to no gap there, so a second coarse mesh checks that correction. With unscreened exchange a metal's shear constants may be further off.", "Elastic constants in GPa (atoms relaxed under strains of about 2%, x along a and y in the plane of a and b): C₁₁ = 211, C₁₂ = 65.9, C₁₃ = 45.4, C₂₂ = 275, C₂₃ = 50.5, C₃₃ = 194, C₄₄ = 51.8, C₅₅ = 64.5, C₆₆ = 80.7.", "A polycrystal, by Hill's mean: bulk modulus 110 GPa, shear modulus 72.2 GPa, Young's modulus 178 GPa, Poisson's ratio 0.23.", "A strain moves atoms by up to 0.12 Å, so a constant may depend on the strain's size.", "With 100 k-points on the coarse mesh in place of 72, the bulk and shear moduli are 110 and 71.3 GPa, and single strains' stiffnesses move by up to 4%.", "Held at r²SCANh's lattice and not its own, and with its atoms relaxed, r²SCAN gives a bulk modulus of 111 GPa and a shear modulus of 70.1 GPa."], "on_the_method": {"caveats": ["With 100 k-points on the coarse mesh in place of 72, the bulk and shear moduli are 110 and 71.3 GPa, and single strains' stiffnesses move by up to 4%."]}}, "run_times": {"this_calculation": ["r²SCAN relaxation in a fixed cell for the elastic constants, 7 runs (10 atoms, 14×14×14 k-mesh): from 3.1 min (5 steps) to 14 min (10 steps) on 16 vCPUs, summing to 42 min.", "r²SCANh relaxation in a fixed cell for the elastic constants, 6 runs (10 atoms, 72 k-points): from 4.9 min (4 steps) to 10 min (8 steps) on 16 vCPUs, summing to 41 min.", "r²SCAN single point for the elastic constants, 12 runs (10 atoms): from 8 s (72 k-points) to 13 s (100 k-points) on 4 vCPUs (AMD EPYC), summing to 2.1 min.", "r²SCAN single point for the elastic constants, 6 runs (10 atoms, 14×14×14 k-mesh): 36 to 65 s each on 16 vCPUs, summing to 4.4 min.", "r²SCANh single point for the elastic constants, 6 runs (10 atoms, 100 k-points): 56 to 75 s each on 16 vCPUs (AMD EPYC), summing to 6.5 min.", "Together these used 25 vCPU-hours."]}}